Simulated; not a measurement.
{"series": "Selective deposition: a molecule's loss from a layer of PhSH [benzenethiol] on bare Ru(0001), by each co-reactant", "what_changes": "the co-reactant", "about": "These values are gathered from the members' own records, and the series may have further members that aren't given here. A pair of members is compared in the methods that have both. The methods disagree on it if two put it in opposite orders, each by more than any stated margin, and it's otherwise too close to tell if one is within that margin. Signs are counted likewise. A percentage is null where the mean size is within the margin. Agreement between methods doesn't show that they're right.", "quantities": [{"quantity": "the energy of the fastest reaction's top, from the reactants, in eV", "methods_and_checks": ["Each member is the first loss from one small, full layer, of a molecule from its better-held half (or of the nearest pairs, for a disulfide). A molecule's going back as it came is left out of the losses by heat. Which sorts were searched depends on what lies near those molecules, such as a proton of the face's, so a difference between members may be their packings' doing. A lower path, or another reaction altogether, may exist. Plane-wave PAW DFT on slabs in the DFT code. Learned potentials proposed the structures, r²SCAN+rVV10 converged them, and any other method is a single point on those. Energies have no zero-point terms. The fastest of the searched reactions is taken for each member, by transition-state theory at 250 °C and 10 Pa, so its sort can change along the series. No rate can exceed the gas's collisions with a site. A star marks what is bound to the surface, and an amorphous face is one small patch, whose sites may not be typical. A product can fall back until its by-product leaves, or until a further step uses it up, which is assumed to take a second. An H atom that splits off an arriving molecule on a metal is assumed not to return. This method's transition states missed our check against measurements: r²SCAN+rVV10 put 18 of 19, mostly of small molecules on silicon and metals, lower against the gas than experiments do, and was off by 0.38 eV on average (76% of their mean size, or 3.7 decades in a rate at 250 °C), and rev-vdW-DF2 by 0.30 eV (59%). A second check judged r²SCAN+rVV10's mean errors by pass marks that we fixed beforehand. Its measurements are mostly of small molecules, and its desorptions mostly of weakly bound ones, near 200 K. The 55 free-energy barriers to desorption from metals were 22% off, mostly too high, which passes, but is no better than guessing one value for all (rev-vdW-DF2 was 30% off, mostly too low, and misses). Without Au and Ag r²SCAN+rVV10's error is 32%, which would miss. The 31 on bare oxides and graphite were 18% off, which passes (rev-vdW-DF2 was 29% off, and misses). The 20 prefactors of desorption were 1.5 decades off, mostly too high, which only just passes, but is no better than guessing one value for all. The 16 free-energy barriers to a first reaction on metals were 26% off, mostly too low, which misses (rev-vdW-DF2 was 26% off, mostly too low, and misses). The 14 free-energy barriers to a layer's decomposition on metals were 51% off, mostly too high, which misses, and is no better than guessing one value for all (rev-vdW-DF2 was 50% off, and misses). The worst was four times too high, in a perfect layer that left its fragments no free site, and 3 more layers gave no value. The 10 chances that a precursor reacts at a collision were 4.2 decades off, too high in 8, which misses, and is no better than guessing one value for all (rev-vdW-DF2 was 4.0 decades off, too high in 8, and misses). About half of those references are our estimates from the dose that saturates a face, whereas the calculation is for its best site. The 12 chances that H₂ or CH₄ reacts at a collision with a metal were 1.6 decades off, too high in 12, which passes (rev-vdW-DF2 was 1.0 decades off, too high in 10, and passes). The 43 full layers' densities were 27% off, which misses. On metals the outcome was right for 42 of 43 molecules that react on heating, and 18 of 27 that leave whole, which misses. Another 5 of its slowest cases hadn't ended. No rate was checked for a precursor of Mo, Ru or Hf, on a native oxide, or for any precursor on a layer. These are calculated steps on ideal slabs, and no forecast of whether or where a film grows, even where the methods agree. A rule that we built on such steps called 22 of 50 published cases of selective deposition rightly (44%), where always saying “no selectivity” gets 25."], "members": [{"member": "H₂ [hydrogen]", "note": "C₆H₅S* + H₂ → PhSH + H*. In r²SCAN+rVV10 its products lie 2.98 eV above that top, which can matter more to its rate. Its cell is the wider one. The layer is crowded, in that its weakest molecule gains 0.4 eV less than a lone one in r²SCAN+rVV10. Any one molecule's loss can relieve that, so a fast loss may only thin the layer.", "r²SCAN+rVV10": 0.57, "rev-vdW-DF2": 0.62, "optB88-vdW": 0.62}]}, {"quantity": "the fastest reaction's barrier from the bound molecule, in eV", "methods_and_checks": ["Each member is the first loss from one small, full layer, of a molecule from its better-held half (or of the nearest pairs, for a disulfide). A molecule's going back as it came is left out of the losses by heat. Which sorts were searched depends on what lies near those molecules, such as a proton of the face's, so a difference between members may be their packings' doing. A lower path, or another reaction altogether, may exist. Plane-wave PAW DFT on slabs in the DFT code. Learned potentials proposed the structures, r²SCAN+rVV10 converged them, and any other method is a single point on those. Energies have no zero-point terms. The fastest of the searched reactions is taken for each member, by transition-state theory at 250 °C and 10 Pa, so its sort can change along the series. No rate can exceed the gas's collisions with a site. A star marks what is bound to the surface, and an amorphous face is one small patch, whose sites may not be typical. A product can fall back until its by-product leaves, or until a further step uses it up, which is assumed to take a second. An H atom that splits off an arriving molecule on a metal is assumed not to return. This method's transition states missed our check against measurements: r²SCAN+rVV10 put 18 of 19, mostly of small molecules on silicon and metals, lower against the gas than experiments do, and was off by 0.38 eV on average (76% of their mean size, or 3.7 decades in a rate at 250 °C), and rev-vdW-DF2 by 0.30 eV (59%). A second check judged r²SCAN+rVV10's mean errors by pass marks that we fixed beforehand. Its measurements are mostly of small molecules, and its desorptions mostly of weakly bound ones, near 200 K. The 55 free-energy barriers to desorption from metals were 22% off, mostly too high, which passes, but is no better than guessing one value for all (rev-vdW-DF2 was 30% off, mostly too low, and misses). Without Au and Ag r²SCAN+rVV10's error is 32%, which would miss. The 31 on bare oxides and graphite were 18% off, which passes (rev-vdW-DF2 was 29% off, and misses). The 20 prefactors of desorption were 1.5 decades off, mostly too high, which only just passes, but is no better than guessing one value for all. The 16 free-energy barriers to a first reaction on metals were 26% off, mostly too low, which misses (rev-vdW-DF2 was 26% off, mostly too low, and misses). The 14 free-energy barriers to a layer's decomposition on metals were 51% off, mostly too high, which misses, and is no better than guessing one value for all (rev-vdW-DF2 was 50% off, and misses). The worst was four times too high, in a perfect layer that left its fragments no free site, and 3 more layers gave no value. The 10 chances that a precursor reacts at a collision were 4.2 decades off, too high in 8, which misses, and is no better than guessing one value for all (rev-vdW-DF2 was 4.0 decades off, too high in 8, and misses). About half of those references are our estimates from the dose that saturates a face, whereas the calculation is for its best site. The 12 chances that H₂ or CH₄ reacts at a collision with a metal were 1.6 decades off, too high in 12, which passes (rev-vdW-DF2 was 1.0 decades off, too high in 10, and passes). The 43 full layers' densities were 27% off, which misses. On metals the outcome was right for 42 of 43 molecules that react on heating, and 18 of 27 that leave whole, which misses. Another 5 of its slowest cases hadn't ended. No rate was checked for a precursor of Mo, Ru or Hf, on a native oxide, or for any precursor on a layer. These are calculated steps on ideal slabs, and no forecast of whether or where a film grows, even where the methods agree. A rule that we built on such steps called 22 of 50 published cases of selective deposition rightly (44%), where always saying “no selectivity” gets 25."], "members": [{"member": "H₂ [hydrogen]", "note": "C₆H₅S* + H₂ → PhSH + H*. In r²SCAN+rVV10 its products lie 2.98 eV above that top, which can matter more to its rate. Its cell is the wider one. The layer is crowded, in that its weakest molecule gains 0.4 eV less than a lone one in r²SCAN+rVV10. Any one molecule's loss can relieve that, so a fast loss may only thin the layer.", "r²SCAN+rVV10": 0.64, "rev-vdW-DF2": 0.69, "optB88-vdW": 0.71}]}, {"quantity": "the fastest reaction's effective free-energy barrier G at 250 °C and 10 Pa, in eV, such that its rate for a site is (kT/h) exp(−G/kT)", "methods_and_checks": ["Each member is the first loss from one small, full layer, of a molecule from its better-held half (or of the nearest pairs, for a disulfide). A molecule's going back as it came is left out of the losses by heat. Which sorts were searched depends on what lies near those molecules, such as a proton of the face's, so a difference between members may be their packings' doing. A lower path, or another reaction altogether, may exist. Plane-wave PAW DFT on slabs in the DFT code. Learned potentials proposed the structures, r²SCAN+rVV10 converged them, and any other method is a single point on those. Energies have no zero-point terms. The fastest of the searched reactions is taken for each member, by transition-state theory at 250 °C and 10 Pa, so its sort can change along the series. No rate can exceed the gas's collisions with a site. A star marks what is bound to the surface, and an amorphous face is one small patch, whose sites may not be typical. A product can fall back until its by-product leaves, or until a further step uses it up, which is assumed to take a second. An H atom that splits off an arriving molecule on a metal is assumed not to return. This method's transition states missed our check against measurements: r²SCAN+rVV10 put 18 of 19, mostly of small molecules on silicon and metals, lower against the gas than experiments do, and was off by 0.38 eV on average (76% of their mean size, or 3.7 decades in a rate at 250 °C), and rev-vdW-DF2 by 0.30 eV (59%). A second check judged r²SCAN+rVV10's mean errors by pass marks that we fixed beforehand. Its measurements are mostly of small molecules, and its desorptions mostly of weakly bound ones, near 200 K. The 55 free-energy barriers to desorption from metals were 22% off, mostly too high, which passes, but is no better than guessing one value for all (rev-vdW-DF2 was 30% off, mostly too low, and misses). Without Au and Ag r²SCAN+rVV10's error is 32%, which would miss. The 31 on bare oxides and graphite were 18% off, which passes (rev-vdW-DF2 was 29% off, and misses). The 20 prefactors of desorption were 1.5 decades off, mostly too high, which only just passes, but is no better than guessing one value for all. The 16 free-energy barriers to a first reaction on metals were 26% off, mostly too low, which misses (rev-vdW-DF2 was 26% off, mostly too low, and misses). The 14 free-energy barriers to a layer's decomposition on metals were 51% off, mostly too high, which misses, and is no better than guessing one value for all (rev-vdW-DF2 was 50% off, and misses). The worst was four times too high, in a perfect layer that left its fragments no free site, and 3 more layers gave no value. The 10 chances that a precursor reacts at a collision were 4.2 decades off, too high in 8, which misses, and is no better than guessing one value for all (rev-vdW-DF2 was 4.0 decades off, too high in 8, and misses). About half of those references are our estimates from the dose that saturates a face, whereas the calculation is for its best site. The 12 chances that H₂ or CH₄ reacts at a collision with a metal were 1.6 decades off, too high in 12, which passes (rev-vdW-DF2 was 1.0 decades off, too high in 10, and passes). The 43 full layers' densities were 27% off, which misses. On metals the outcome was right for 42 of 43 molecules that react on heating, and 18 of 27 that leave whole, which misses. Another 5 of its slowest cases hadn't ended. No rate was checked for a precursor of Mo, Ru or Hf, on a native oxide, or for any precursor on a layer. These are calculated steps on ideal slabs, and no forecast of whether or where a film grows, even where the methods agree. A rule that we built on such steps called 22 of 50 published cases of selective deposition rightly (44%), where always saying “no selectivity” gets 25."], "members": [{"member": "H₂ [hydrogen]", "note": "C₆H₅S* + H₂ → PhSH + H*. In r²SCAN+rVV10 its products lie 2.98 eV above that top, which can matter more to its rate. In r²SCAN+rVV10 that rate is 10^-25.8 s⁻¹. Its cell is the wider one. The layer is crowded, in that its weakest molecule gains 0.4 eV less than a lone one in r²SCAN+rVV10. Any one molecule's loss can relieve that, so a fast loss may only thin the layer.", "r²SCAN+rVV10": 4.04, "rev-vdW-DF2": 3.74, "optB88-vdW": 3.5}]}]}